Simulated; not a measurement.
{"formula": "Tl3VSe4", "space_group": "I-43m", "property": "surface energy and band edges", "of": {"face": "(1 1 0)", "termination": "half a plane of Tl, with Se at 0.87 Å beneath it as cut"}, "method": {"name": "r²SCAN+rVV10 on a slab, with HSE06 for the band edges that are marked so", "program": "dft", "known_error": "In our tests on ten faces, ionisation energies were on average 0.4 eV off in HSE06 and 0.8 in r²SCAN, and up to 1.1 and 1.7 too low (MgO), and seven faces' affinities 0.3 and 0.4 eV off on average, and up to 0.9 and 1.2; the surface energy is untested."}, "notes": ["The cut leaves half of one plane on each side, and a face that ends in a whole plane can have very different values.", "The cut breaks 9.5 Tl–Se (3.16 Å) bonds per nm², for the two new faces together.", "The slab is bare and stoichiometric. A learned potential (PET-OMat) chose its cut and starting positions, from which r²SCAN+rVV10 relaxed it, with its middle held. A reconstruction may have been missed.", "The remaining notes are on the crystal's structure and ground state.", "The gap in r²SCAN+rVV10 is typically 20 to 30% too narrow, by our tests."], "structure": {"cell": {"a": 7.729}, "sites": [["Tl", "6b", 0, 0.5, 0.5], ["V", "2a", 0, 0, 0], ["Se", "8c", 0.1703, 0.1703, 0.1703]], "relaxed_in": "r²SCAN+rVV10", "starting_structure": "a calculated one from the Materials Project", "slab": {"atoms": 32, "thickness_A": 21.9, "surface_cell": {"a": 6.69, "b": 6.69, "gamma": 109.5}}}, "values": {"surface_energy_J_per_m2": 0.28, "ionisation_energy_eV": 5.38, "electron_affinity_eV": 3.62, "ionisation_energy_hse06_eV": 5.53, "electron_affinity_hse06_eV": 3.22, "gap_at_face_eV": 1.76, "tensile_surface_stress_averaged_over_directions_N_per_m": 0.2, "outer_atoms_move_out_from_slab_middle_A": {"Tl": -0.44}}, "ground_state": {"method": "r²SCAN+rVV10", "program": "dft", "energy_above_hull_meV_per_atom": 0, "magnetic_order": "none"}, "notes_on_the_results": {"notes": ["The values leave out spin–orbit coupling, which takes the crystal's gap from 1.76 to 1.74 eV, and can move both band edges."]}, "run_times": {"this_property": ["The learned potential PET-OMat, first guess at the structure, which DFT may not use (8 atoms): 7 s on 4 vCPUs (Intel Xeon).", "The learned potential PET-OMat, screening and relaxations of candidate slabs, 4 runs (at most 128 atoms): from 50 s to 3.5 min (both of those: 1 face) on 16 vCPUs (AMD EPYC), summing to 9.1 min.", "r²SCAN+rVV10 relaxation in a fixed cell, 2 runs (24 atoms, 9 k-points, cell with vacuum, 5 steps): 10 to 35 s each on 16 vCPUs.", "r²SCAN+rVV10 single point, 4 runs: from 7 s (8 atoms, 45 k-points) to 88 s (24 atoms, 9 k-points, cell with vacuum) on 4 vCPUs, summing to 2.1 min.", "r²SCAN+rVV10 relaxation in a fixed cell, 2 runs (9 k-points, cell with vacuum): 25 s (32 atoms, 5 steps) and 25 s (40 atoms, 4 steps) on 16 vCPUs (AMD EPYC).", "r²SCAN+rVV10 single point, 10 runs (cell with vacuum): from 16 s (40 atoms, 9 k-points) to 5.0 min (64 atoms, 36 k-points) on 16 vCPUs (AMD EPYC), summing to 23 min.", "r²SCAN+rVV10 single point, 6 runs: from 16 s (8 atoms, 60 k-points) to 3.2 min (8 atoms, 1,152 k-points) on 4 vCPUs, summing to 6.9 min.", "r²SCAN+rVV10 single point with band energies, 2 runs (9 k-points, cell with vacuum): 31 s (40 atoms, bands at 10 k-points) and 44 s (32 atoms, bands at 20 k-points) on 16 vCPUs (AMD EPYC).", "r²SCAN+rVV10 single point with band energies, 2 runs (8 atoms, bands at 1 k-point): 6 s (3×3×3 k-mesh) and 7 s (4×4×4 k-mesh) on 4 vCPUs (AMD EPYC).", "HSE06 single point (8 atoms, 4×4×4 k-mesh): 18 s on 16 vCPUs (Intel Xeon).", "HSE06 single point, 2 runs (24 atoms, 4 k-points, cell with vacuum): 27 to 30 s each on 16 vCPUs (AMD EPYC).", "Together these used 10 vCPU-hours.", "These runs were for 6 cuts of its faces together."]}}